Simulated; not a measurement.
{"formula": "VFeIr2", "space_group": "P4/mmm", "property": "orbital make-up of the electronic states", "method": {"name": "r²SCAN, with Löwdin's projections of the states", "program": "our DFT code", "known_error": "In our tests on 61 crystals, our DFT code and VASP agreed within 0.05 eV on a centre and 1 point on a share nine times in ten, but another choice of orbitals often changes a share by 10 to 60% of itself, and typically moves a centre by 0.1 eV, or by 0.3 for an early metal's d and 0.7 for a metal's p."}, "notes": ["Our DFT code projects the states on free atoms' orbitals, made orthogonal by Löwdin's method, and our own script averages over energy, so counts and shares are approximate.", "A shell's centre is the mean energy of the middle 80% of its filled states, over all its element's atoms, and its marks are the means around their 10% and 90% points. Its count includes its share of the bonds, so a formally empty shell has one too.", "Energies are from the Fermi level, and states are counted down to −12 eV, or −17 for V 3d. A shell may have gaps between its marks, so its centre is a mean and needn't be a level. Weight in a distant band can pull a mark far out, and the centre too.", "Densities of states are of both spins, and are converged to about 5%, except beside narrow peaks and in dips. Those at the Fermi level are averaged over about 0.1 eV, so beside a steep edge they take in its tail.", "The rest of the states lies in shells that aren't named, such as most elements' outer s, or in no orbital, as between the atoms. Most metals' empty p shells aren't projected on, so their neighbours' counts and shares take in part of that weight.", "These states are calculated without spin–orbit coupling, which would split Ir 5d.", "The remaining notes are on the crystal's structure and ground state.", "r²SCAN puts the magnetic metals Cr, Fe and Co too low in energy beside many of their compounds, so one that has been made can seem unstable, most of all where that element is among its competing phases.", "r²SCAN can give a metal moments that are too large, or that the real one lacks, and can choose the wrong order."], "caution": "The crystal's structure or ground state is in some doubt; see the notes after the results.", "values": {"filled_shells": {"V 3d": {"electrons_per_atom": 3.8, "centre_eV": -2.44, "lower_mark_eV": -5.4, "upper_mark_eV": -0.4}, "Fe 3d": {"electrons_per_atom": 6.6, "centre_eV": -3.13, "lower_mark_eV": -5.3, "upper_mark_eV": -0.7}, "Ir 5d": {"electrons_per_atom": 8.0, "centre_eV": -3.49, "lower_mark_eV": -5.8, "upper_mark_eV": -1.0}}, "states_at_the_fermi_level_per_eV_per_atom": 0.91, "mean_states_per_eV_per_atom_in_ranges_from_the_fermi_level": {"−1.5 to 0 eV": 0.97, "−0.3 to 0 eV": 0.95, "0 to 0.3 eV": 0.71, "0 to 1.5 eV": 0.92}, "shares_at_the_fermi_level_percent": {"Ir 5d": 49, "Fe 3d": 23, "V 3d": 21, "the rest": 6}, "states_at_the_fermi_level_per_eV_per_atom_of_its_element": {"V 3d": 0.77, "Fe 3d": 0.85, "Ir 5d": 0.9}}, "structure": {"cell": {"a": 3.836, "c": 3.637}, "sites": [["V", "1a", 0, 0, 0], ["Fe", "1c", 0.5, 0.5, 0], ["Ir", "2e", 0, 0.5, 0.5]], "relaxed_in": "r²SCAN", "starting_structure": "a calculated one from the Alexandria database"}, "ground_state": {"method": "r²SCAN", "program": "our DFT code", "energy_above_hull_meV_per_atom": 42, "magnetic_order": "ferrimagnetic", "kind_of_order_is_decided_in_this_method": false}, "notes_on_the_results": {"notes": ["Within 1.5 eV of the Fermi level the density of states, per eV and atom and averaged over about 0.1 eV, is highest (1.46) at +1.25 eV. Within 1.5 eV of the Fermi level it is lowest (0.54) at +0.55 eV.", "The remaining notes are on the crystal's structure and ground state.", "The magnetic order is undecided, since the lowest states are too close to rank with confidence."]}, "run_times": {"this_property": ["Our DFT code, r²SCAN single point with density of states (4 atoms, 810 k-points, 5,202-point k-mesh for the density of states, spin-polarised): 47 s on 4 vCPUs (AMD EPYC)."]}}